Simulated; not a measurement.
{"formula": "Li4MgSeO6", "space_group": "C2", "property": "relaxed structure and formation energy", "method": {"name": "r²SCAN", "program": "dft", "known_error": "On oxides and halides in our tests, it missed measured formation enthalpies by 0.07 eV per atom and volumes by 1% on average. Its competing phases and elements may have used any of our builds. Put on one zero, their energies agreed within 0.13 meV per atom in nine of ten, but about one magnetic run in fifty ended in another state."}, "notes": ["A learned potential took the relaxation's first steps, and DFT finished it. No distortion of lower symmetry was looked for, except any that an order of spins or orbitals brings, so the crystal may be unstable against one.", "The hull is built from a list of measured and predicted phases of these elements, in the same method. Most of those were relaxed by a learned potential and then loosely by DFT, which in a few left the potential's cell as it was.", "A label such as Li1 counts that element's sites, in the structure's order.", "The formation energy is relative to bcc Li, hcp Mg, trigonal Se and O₂ molecules.", "Our list of phases has no other structure of this formula, so none was compared.", "The gap in r²SCAN is typically 20 to 30% too narrow, by our tests."], "values": {"formation_energy_eV_per_atom": -1.938, "energy_above_hull_meV_per_atom": 0, "cohesive_energy_eV_per_atom": 4.24, "band_gap_eV": 3.42, "gap_is_direct": false, "least_direct_gap_eV": 3.71, "density_g_per_cm3": 3.65, "volume_Å3_per_atom": 8.62, "magnetic_order": "none", "dimensions_of_bonding": 3, "is_polar": true, "nearest_neighbours_Å": {"Se–O": 1.8, "Li–O": 2.0, "Mg–O": 2.04}, "neighbours": {"Li1 and Li3": "6 O at 2.03 to 2.31 Å [LiO₆ octahedron, uneven bonds, angles 77 to 105°]", "Li2": "6 O (2 at 2.00, 2 at 2.02 and 2 at 2.38 Å) [LiO₆ octahedron, uneven bonds, angles 79 to 100°]", "Li4": "6 O (2 at 2.07, 2 at 2.09 and 2 at 2.11 Å) [LiO₆ octahedron, angles 77 to 97°]", "Mg": "6 O (2 at 2.04, 2 at 2.05 and 2 at 2.07 Å) [MgO₆ octahedron, angles 76 to 97°]", "Se": "6 O (2 at 1.80, 2 at 1.81 and 2 at 1.83 Å) [SeO₆ octahedron]", "O1 and O2": "1 Se at 1.80 to 1.83 Å, 4 Li at 2.00 to 2.31 Å and 1 Mg at 2.04 to 2.05 Å", "O3": "1 Se at 1.81 Å, 4 Li (3 at 2.06 to 2.09 and 1 at 2.38 Å) and 1 Mg at 2.07 Å"}, "shortest_distances_of_other_pairs_Å": {"Li–Li": 2.73, "Li–Mg": 2.89}, "lowest_mixture_of_other_formulas": [{"formula": "Li4SeO5", "space_group": "C2/c", "share_of_atoms": 0.833, "formation_energy_eV_per_atom": -1.731, "structure_is_from": "the Materials Project"}, {"formula": "MgO", "space_group": "Fm-3m", "share_of_atoms": 0.167, "formation_energy_eV_per_atom": -2.973, "structure_is_from": "the Materials Project"}], "energy_above_that_mixture_meV_per_atom": 0}, "structure": {"cell": {"a": 5.032, "b": 8.714, "c": 5.015, "beta": 109.86}, "sites": [["Li", "2a", 0, 0, 0], ["Li", "2a", 0, 0.3129, 0], ["Li", "2a", 0, 0.6689, 0], ["Li", "2b", 0, 0.8288, 0.5], ["Mg", "2b", 0, 0.4943, 0.5], ["Se", "2b", 0, 0.1612, 0.5], ["O", "4c", 0.2167, 0.3108, 0.7264], ["O", "4c", 0.2222, 0.1591, 0.2837], ["O", "4c", 0.2258, 0.0164, 0.7261]], "relaxed_in": "r²SCAN", "before_relaxation": {"source": "a calculated one from the Open Quantum Materials Database", "space_group": "C2", "cell": {"a": 5.051, "b": 8.714, "c": 5.028, "beta": 110.15}, "sites": [["Li", "2a", 0, 0, 0], ["Li", "2a", 0, 0.3215, 0], ["Li", "2a", 0, 0.6727, 0], ["Li", "2b", 0, 0.8328, 0.5], ["Mg", "2b", 0, 0.4987, 0.5], ["Se", "2b", 0, 0.1654, 0.5], ["O", "4c", 0.2201, 0.3169, 0.7293], ["O", "4c", 0.2231, 0.1632, 0.2821], ["O", "4c", 0.2296, 0.0184, 0.729]]}}, "notes_on_the_results": {"notes": ["Through their 6 O, Li1 to Li3 each share edges with 8 Li, 2 Mg and 2 Se, and corners with 2 Li (Li–O–Li 166 to 170°), 2 Mg and 2 Se. Through its 6 O, Li4 shares edges with 6 Li, 3 Mg and 3 Se, and corners with 6 Li (Li–O–Li 166 to 170°). Through its 6 O, Mg shares edges with 9 Li and 3 Se, and corners with 6 Li. Through its 6 O, Se shares edges with 9 Li and 3 Mg, and corners with 6 Li.", "The relaxed crystal is itself among the listed phases, one from OQMD.", "No moments survive from a start with parallel spins.", "The band gap is indirect, from the zone-boundary point k = (0, 1, 0) to Γ. The least direct gap lies at Γ. Here k is in the reciprocal axes of the conventional cell."]}, "run_times": {"relaxation_and_ground_state": ["The learned potential PET-MAD, first guess at the structure, which DFT may not use (12 atoms): 18 s on 4 vCPUs (AMD EPYC).", "r²SCAN single point, 2 runs (12 atoms): 9 s (100 k-points, spin-polarised) and 21 s (448 k-points) on 4 vCPUs (AMD EPYC).", "r²SCAN relaxation (12 atoms, 100 k-points, 5 steps): 8 s on 4 vCPUs (AMD EPYC).", "r²SCAN single point with band energies, 2 runs (12 atoms, 100 k-points): 5 s (bands at 10 k-points) and 18 s (bands at 150 k-points) on 4 vCPUs (AMD EPYC).", "Together these used 5.3 vCPU-minutes."]}}